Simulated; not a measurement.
{"formula": "ScRhPdPt", "space_group": "Pmmm", "property": "optical response and colour of a metal", "method": {"name": "r²SCAN", "program": "dft", "known_error": "In our tests on 21 metals, its reflectance near 633 nm missed the measured one by 4 percentage points in the median, but by 19 to 28 in copper, TiN and AuAl₂, and in an earlier test by 38 in VN."}, "notes": ["The spectrum is that of independent particles, without local fields or spin–orbit coupling. The free electrons' damping isn't calculated, but taken as 0.1 eV. The transitions between bands are smeared by 0.1 eV, and their lifetimes, which would smooth peaks and dips, are left out.", "A reflectance is a flat surface's at normal incidence, and the colour is that of its mirror reflection in daylight. They and ε are means over polarisations. The film is free-standing and has that mean ε, and the sunlight is AM1.5G. The sphere is far smaller than the wavelength, and a value for a range is a mean over photon energy. The dip is the lowest clear local minimum from 390 to 750 nm, and its place is only rough.", "The lowest plasmon is taken as the first energy at which ε₁ rises through zero with an ε₂ under 2, or under 5 if that zero is sharp. The strongest peak of energy loss can lie far higher. Over 8 eV ε₁ often grazes zero, so the plasmon can be many eV wide, and another zero could have counted. Its energy hasn't been tested against measurement."], "structure": {"cell": {"a": 3.934, "b": 3.926, "c": 3.985}, "sites": [["Sc", "1a", 0, 0, 0], ["Rh", "1f", 0.5, 0.5, 0], ["Pd", "1d", 0.5, 0, 0.5], ["Pt", "1g", 0, 0.5, 0.5]], "relaxed_in": "r²SCAN", "starting_structure": "a calculated one from the Alexandria database"}, "values": {"unscreened_plasma_energy_of_free_electrons_eV": 5.4, "least_unscreened_plasma_energy_over_polarisations_eV": 5.12, "polarisation_of_plasmon_and_onset": "none, as they are those of the mean ε", "lowest_plasmon_eV": 9.42, "interband_onset_eV": null, "reflectance_percent": {"450 nm": 60, "550 nm": 53, "633 nm": 48, "650 nm": 49}, "permittivity_at_633_nm": {"ε1": 5.1, "ε2": 17}, "dip_in_reflectance": {"wavelength_nm": 620, "reflectance_percent": 48}, "interband_ε2": {"0.5 eV": 39, "0.75 eV": 43, "1 eV": 38, "1.25 eV": 33, "1.5 eV": 24, "2 eV": 17, "3 eV": 19, "5 eV": 8.2}, "colour_CIELAB": {"L*": 78, "a*": -3, "b*": -6, "C*": 7}, "sunlight_absorbed_by_an_opaque_piece_percent": 39, "daylight_through_a_10_nm_film_percent": 18, "width_of_hyperbolic_range_eV": 0.0, "absorption_of_a_small_sphere_in_water_um2_per_um3": {"400 to 700 nm": 11, "700 to 1350 nm": 5.1}, "mean_interband_ε2_from_800_to_2500_nm": 36}, "ground_state": {"method": "r²SCAN", "program": "dft", "energy_above_hull_meV_per_atom": 42, "magnetic_order": "none"}, "notes_on_the_results": {"notes": ["The free electrons' plasma energy is 5.40 eV (5.6 along a, 5.1 along b and 5.5 along c). The mean ε₁ first rises through zero at 1.81 eV, but with an ε₂ of 17 that is too damped to count as a plasmon. The lowest zero that is sharp, or has little loss, is the plasmon at 9.42 eV.", "Up to 8 eV, the mean ε₂ of the transitions between bands has a local peak of 29 at 2.4 eV. It is already over 1 at 0.3 eV, the lowest energy that is looked at, so no onset is given. A clear window, in which it stays under 1 just above the plasmon, is looked for only where the plasmon lies under 5 eV.", "At 633 nm, by axis, ε is 3.5 + 17i along a, 13 + 18i along b and −0.77 + 15i along c. Depending on the polarisation, it reflects 48% along a, 47% along b and 50% along c, a contrast of 3 points.", "Between 0.5 and 5 eV, a small sphere of it in water absorbs with its most prominent peak at 1.88 eV, where its cross-section for each volume is 11 μm² per μm³ and ε is −3.6 + 16i for the polarisation that absorbs most. By 5 eV that cross-section has risen further, to 62. The sphere's plasmon needs ε₁ near −3.5 and a small ε₂.", "From 2.43 eV to 2.90 eV, ε₁ is negative for one polarisation and positive for another, and that is the widest of several such stretches. But to count as hyperbolic it has to be larger in size than ε₂ in both, and no such range is 0.05 eV wide. Within that stretch it comes nearest at 2.68 eV, where ε is 3.1 + 22i along a, −8.4 + 30i along b and −2.5 + 24i along c."]}, "run_times": {"this_property": ["r²SCAN single point with independent-particle optics (4 atoms, 896 k-points, 448-point k-mesh for the optics, 73 bands, k·p interpolation between the k-points): 53 s on 4 vCPUs (AMD EPYC)."]}}